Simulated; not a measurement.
{"property": "adsorption energy", "adsorbate": "propene", "adsorbate_name": "propene", "adsorbate_formula": "C3H6", "surface": "α-cristobalite SiO₂(101) with 4.9 single silanols per nm²", "series": ["Adsorption of propene on the metals, nitrides and oxides that meet in selective deposition, changing the surface"], "definition": "The energy of the slab with one adsorbate, less those of the relaxed clean slab and the free adsorbate, so that a negative one means binding. It has no zero-point, thermal or spin–orbit term.", "method": "Plane-wave PAW DFT, with a dipole correction and Gaussian smearing of 0.01 eV, extrapolated to none. r²SCAN+rVV10 relaxed the slabs at a cutoff of 570 eV with the Γ point. rev-vdW-DF2, RPBE-D3, HSE06-D3 and ωB97M-V are self-consistent single points on those structures, at 510 eV (570 for ωB97M-V). D3 is the dftd3 library's, with zero damping for RPBE and Becke–Johnson damping for HSE06. The free adsorbate is in a box, at Γ, relaxed from a conformer that the learned potential OrbMol chose. The DFT code's cutoffs are the middle of a smooth edge, and its single points have its search for lower electronic states. The slab's runs have no spin, and that with the adsorbate was tested for a magnetic state.", "slab": "The slab was cut from the bulk crystal, with two sheets of tetrahedra. Its lowest layers are held at the bulk's places, and their cut bonds are capped with H. Its top was annealed with the learned potential PET-MAD-S 1.6, and r²SCAN+rVV10 then chose among several forms. Its cell has 64 O, 32 Si and 16 H, and one adsorbate on one side, which is 0.61 per nm².", "search": "The learned potential PET-MAD with D3 proposed poses from 80 starts and 48 further moves. DFT took a few steps in 10 trials, and went on to relax 4. The search was for the whole molecule, and didn't look for its reactions, whose products may lie much lower. Starts were put in contact, so a barrier may lie between the gas and a structure here.", "known_errors": "Against 14 measured energies of small molecules on hydroxylated silica, r²SCAN+rVV10 failed our check. It missed them by 0.51 eV on average (95% of their mean), mostly binding too strongly, and changes between like cases by 0.30 eV (326%). The other methods' errors in the energies were 83% in rev-vdW-DF2, 78% in RPBE-D3, 101% in HSE06-D3 and 93% in ωB97M-V. All but one of those cases set a powder against the best site of a small patch of glass, which has deep hollows and strained Si. They leave out additions across a Si–O bond, by a rule made after the first results. On quartz, the one crystal, r²SCAN+rVV10's error was 5%. In 76 adsorptions of molecules on silicon and, less often, its oxide and nitride, mostly weak ones, the mean differences from our values corrected to CCSD(T) were 8% (0.05 eV) for r²SCAN+rVV10, 10% for rev-vdW-DF2, 12% for ωB97M-V, 15% for RPBE-D3 and 17% for HSE06-D3. In 70 random cases, two searches that were at least as thorough as this one differed by over 0.05 eV in five (by up to 1.2 eV, or about 50%), and in a sixth only one of them found a minimum with the molecule whole. So a lower structure is missed in a few per cent or more. In 25 cases, 1.3 to 2 times the area moved the energy by 0.02 eV on average (1%), and 0.19 at most. In 27 cases on nine crystalline faces, a slab half as thick again moved it by 0.01 eV on average (1%) and 0.08 at most, but on rutile TiO₂(110) the thickness moved it by up to 0.3 eV (12%).", "adsorption_energy_eV": {"r²SCAN+rVV10": -0.45, "rev-vdW-DF2": -0.41, "RPBE-D3": -0.44, "HSE06-D3": -0.49, "ωB97M-V": -0.44}, "agreement": "The 5 functionals agree on the sign. They span 0.08 eV, or 18% of r²SCAN+rVV10's value.", "in_r²SCAN+rVV10": {"geometry": {"about": "A bond here is a distance within 0.4 Å of the sum of two covalent radii, or 0.3 Å with H.", "binding": "No atom of it is within bonding distance of the surface, and it has no ordinary hydrogen bond.", "pair_that_comes_nearest_to_a_bond_ang": {"adsorbate C to surface H": 2.18}, "height_of_its_lowest_C_over_the_outermost_O_ang": 1.16, "largest_move_in_the_slab_but_for_H_ang": {"O": 0.32}, "shortest_distance_to_its_periodic_images_ang": 9.32}, "parts_of_the_energy_eV": {"straining_the_slab": 0.06, "straining_the_adsorbate": 0.0, "joining_the_two_in_those_shapes": -0.51}, "rVV10's_term_within_the_whole_eV": -0.18, "bader_charges_e": {"net_on_the_adsorbate's_atoms": 0.05}, "dipole_of_the_free_adsorbate_debye": 0.46, "shift_of_the_vacuum_level_on_adsorption_eV": -0.14, "structure": {"about": "In Å, from the slab's nearest atom, with z along the outward normal.", "cell_ang": [[12.857, 0.0, 0.0], [-2.052, 12.692, 0.0], [0.0, 0.0, 29.0]], "adsorbate": ["C -0.04 -1.04 1.92", "C -0.50 -2.00 1.10", "C -1.93 -2.20 0.74", "H -0.71 -0.34 2.39", "H 1.01 -0.96 2.15", "H 0.21 -2.69 0.66", "H -2.25 -3.21 1.02", "H -2.08 -2.12 -0.34", "H -2.58 -1.48 1.23"], "nearest_atoms_of_the_slab": ["H 0.00 0.00 0.00", "O -1.58 -0.64 -2.60", "O -0.36 -3.96 -1.77", "O -4.07 -0.78 -1.77", "O -2.94 -4.08 -2.21", "O -1.97 -5.67 -0.43", "O 0.06 0.56 -0.80", "O 0.77 -1.58 -2.26", "Si -1.62 -4.95 -1.86", "Si -3.05 0.01 -2.74", "Si -0.07 -0.20 -2.23", "Si 0.68 -3.13 -2.70", "H -5.41 -3.44 -0.36", "H 3.49 -0.21 -0.34", "O -5.66 -2.51 -0.44", "Si -5.35 -1.77 -1.85", "H -4.29 -5.86 -0.43", "H -1.62 -6.56 -0.29", "O 2.16 -3.73 -2.48"]}}, "orbital_levels_from_the_vacuum_eV": {"about": "A thin slab's edges differ from a thick crystal's, and may be those of either face. An empty level within 1.2 eV of the vacuum is left out.", "r²SCAN+rVV10": {"clean_slab_over_the_whole_zone": {"highest_filled": -8.31, "lowest_empty": -1.59}, "free_adsorbate": {"highest_filled": -6.41}, "with_the_adsorbate_on_the_mesh": {"highest_filled": -7.06, "lowest_empty": -1.43, "shares_of_those_on_the_adsorbate": [0.91, 0.06]}}, "HSE06": {"clean_slab_over_the_whole_zone": {"highest_filled": -9.17, "lowest_empty": -1.4}, "free_adsorbate": {"highest_filled": -6.98}, "with_the_adsorbate_on_the_mesh": {"highest_filled": -7.6, "lowest_empty": -1.24, "shares_of_those_on_the_adsorbate": [0.91, 0.1]}}}, "runs_below": "They are those on the slab with its adsorbate, and any that ran out of memory. The references' had like inputs, and are left out with their warnings. The first steps were stopped after six on purpose, which the DFT code can call a failure.", "run_times": ["search for poses with the learned potential PET-MAD-S 1.6.0 and D3 (121 atoms): 1,205 s on 16 vCPUs (Intel Xeon).", "r²SCAN+rVV10 first steps from several poses in the DFT code, 3 runs (121 atoms): 170 to 398 s each on 8 vCPUs (AMD EPYC).", "r²SCAN+rVV10 relaxation, 4 runs (121 atoms): 189 to 331 s each on 8 vCPUs (AMD EPYC, Intel Xeon).", "r²SCAN+rVV10 single point, 2 runs (121 atoms): 353 to 366 s each on 8 vCPUs (AMD EPYC).", "rev-vdW-DF2 and RPBE single points (121 atoms): 71 s on 8 vCPUs (AMD EPYC).", "HSE06 single point (121 atoms): 17 s on one H200.", "ωB97M-V single point (121 atoms): 24 s on one H200."]}